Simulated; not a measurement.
{"formula": "LiGa(NH2)4", "space_group": "P2_1/c", "property": "band gap", "method": {"name": "HSE06, without phonons or spin–orbit coupling, but for the values that name the coupling", "program": "dft"}, "values": {"band_gap_eV": 4.8, "gap_type": "direct", "valence_top_at": "Γ", "conduction_bottom_at": "Γ", "least_direct_gap_eV": 4.8, "band_gap_with_spin_orbit_eV": 4.8}, "structure": {"cell": {"a": 5.716, "b": 12.02, "c": 8.6, "beta": 128.2}, "sites": [["Li", "4e", 0.139, 0.1776, 0.0047], ["Ga", "4e", 0.3417, 0.6612, 0.9752], ["N", "4e", 0.0096, 0.5845, 0.744], ["N", "4e", 0.1815, 0.6941, 0.453], ["N", "4e", 0.3352, 0.1671, 0.5393], ["N", "4e", 0.4967, 0.6043, 0.2314], ["H", "4e", 0.0277, 0.6792, 0.305], ["H", "4e", 0.0682, 0.5116, 0.7163], ["H", "4e", 0.1454, 0.0629, 0.739], ["H", "4e", 0.2146, 0.0954, 0.4885], ["H", "4e", 0.3351, 0.6325, 0.5041], ["H", "4e", 0.3411, 0.6179, 0.2515], ["H", "4e", 0.4787, 0.0203, 0.2632], ["H", "4e", 0.428, 0.1707, 0.6854]], "relaxed_in": "r²SCAN+rVV10", "starting_structure": "a calculated one from the Materials Project"}, "ground_state": {"method": "r²SCAN+rVV10", "program": "dft", "energy_above_hull_meV_per_atom": 0, "band_gap_eV": 3.69, "magnetic_order": "none"}, "notes_on_the_results": {"notes": ["Spin–orbit coupling doesn't change the gap in r²SCAN on this structure, and so is taken not to change HSE06's."], "on_the_method": {"known_error": "In our tests on crystals other than halides to which it gave 4 to 6 eV, HSE06 missed 14 measured band gaps by 0.4 eV on average, nearly always too narrow, and 28 edges of absorption by as much, either way."}}, "run_times": {"this_property": ["HSE06 single point with band energies (56 atoms, 12 k-points, bands at 6 k-points): 30 s on 16 vCPUs (AMD EPYC).", "r²SCAN single point, 2 runs (56 atoms): 10 s (24 k-points) and 11 s (80 k-points) on 16 vCPUs (AMD EPYC).", "r²SCAN single point with band energies, 2 runs (56 atoms, 24 k-points): 8 s (bands at 5 k-points) and 20 s (bands at 80 k-points) on 16 vCPUs (AMD EPYC).", "r²SCAN+SOC single point with band energies (56 atoms, 24 k-points, with a search for the band edges over many further k-points): 22 s on 16 vCPUs (AMD EPYC).", "Together these used 27 vCPU-minutes.", "Of these, the runs added for a study of the band edges with spin–orbit coupling (methods run: r²SCAN, r²SCAN+SOC) used 19 vCPU-minutes.", "A calculation may also rest on runs that weren't added for it."]}}